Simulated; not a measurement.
{"formula": "VPdAl2", "space_group": "P4/mmm", "property": "electric field gradients and quadrupole couplings", "method": {"name": "r²SCAN", "program": "our DFT code", "known_error": "In our tests on 74 crystals, none a known magnet or with a U, 83 quadrupole couplings lay typically 10% from the measured ones, but small ones can be far off, and in four salts with nearly degenerate d orbitals Fe's Mössbauer splittings were mostly 1.6 to 3 times too large."}, "notes": ["The gradients are for atoms at rest. Vzz is the tensor's principal value of largest size. A coupling is the size of eQVzz/h, for the isotope's tabulated quadrupole moment Q (Stone, IAEA, INDC(NDS)-0833, 2021).", "The gradient at Pd is what is left of large parts that cancel. In our repeats of gradients over 0.3 × 10²¹ V/m² that passed our other checks, our DFT code's and VASP's sizes differed by over a quarter at 3 of 36 sites of Pd and 12 of 55 of Pt.", "The gradients are those of the magnetic state, whose order, uneven filling of the orbitals or slight distortion can give a site a gradient or an asymmetry that the structure's symmetry forbids. Where it makes a site's atoms differ, the largest is given. An NQR line leaves out the hyperfine field of that order, which would split it.", "The remaining notes are on the crystal's structure and ground state.", "r²SCAN can give a metal moments that are too large, or that the real one lacks, and can choose the wrong order."], "caution": "Some of these results are doubtful; see the notes after them.", "structure": {"cell": {"a": 2.797, "c": 7.397}, "sites": [["V", "1a", 0, 0, 0], ["Pd", "1b", 0, 0, 0.5], ["Al", "2h", 0.5, 0.5, 0.2621]], "relaxed_in": "r²SCAN", "starting_structure": "a calculated one from the Alexandria database"}, "values": {"sites": {"V": {"Vzz_1e21_V_per_m2": 0.63, "asymmetry": 0.0, "isotope": "51V", "quadrupole_coupling_size_MHz": 0.791, "highest_NQR_line_MHz": 0.169}, "Pd": {"Vzz_1e21_V_per_m2": 6.86, "asymmetry": 0.0, "isotope": "105Pd", "quadrupole_coupling_size_MHz": 109, "highest_NQR_line_MHz": 32.8}, "Al": {"Vzz_1e21_V_per_m2": -1.13, "asymmetry": 0.0, "Vzz_axis": "along c", "isotope": "27Al", "quadrupole_coupling_size_MHz": 3.99, "highest_NQR_line_MHz": 1.2}}}, "ground_state": {"method": "r²SCAN", "program": "our DFT code", "energy_above_hull_meV_per_atom": 61, "magnetic_order": "antiferromagnetic"}, "notes_on_the_results": {"notes": ["By Löwdin's projections, Al's p orbital along the axis of Vzz holds 0.88 electrons, and the two across it 0.76 each on average. These counts move charge from anions to cations, so they compare only between sites with like neighbours, and to about 0.03 electron. In our tests an imbalance of under 0.2 electron followed the gradient poorly.", "At V and Pd, a coarser mesh of k-points may change the gradient by up to a quarter, or by 0.04 × 10²¹ V/m² where it is small."]}, "run_times": {"this_property": ["Our DFT code, r²SCAN single point with electric field gradients, 2 runs (8 atoms, spin-polarised): 16 s (1,536 k-points) and 26 s (3,388 k-points) on 16 vCPUs (AMD EPYC).", "Our DFT code, r²SCAN single point (8 atoms, 810 k-points, spin-polarised): 39 s on 4 vCPUs (AMD EPYC).", "Together these used 14 vCPU-minutes."]}}